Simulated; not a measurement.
{"formula": "Cu2HgSiSe2S2", "space_group": "Fmm2", "property": "self-trapping of a carrier as a small polaron", "of": {"carrier": "hole"}, "method": {"name": "r²SCAN supercell at one k-point, searched from several distortions in PBEsol, with the carrier's self-interaction avoided by taking its energy from an orbital of the distorted, neutral cell and its forces from a run with a twentieth of it", "program": "VASP 6.6.1, with our DFT code for the permittivities", "known_error": "In 34 cases in oxides and halides, of which only three were free holes, it agreed with measurement on whether a carrier traps itself."}, "notes": ["A starting distortion around a single atom was calculated for Cu, Se and S, and for no other element.", "Only a few of the crystal's bonds and sites were distorted, so a trap elsewhere isn't ruled out.", "The values leave out spin–orbit coupling.", "The remaining notes are on the crystal's structure and ground state.", "r²SCAN puts Cu's and Ag's filled d levels too high, so such a compound's gap is typically 0.6 to 1.1 eV too narrow, and can close."], "structure": {"cell": {"a": 7.92, "b": 7.962, "c": 10.574}, "sites": [["Cu", "8b", 0.25, 0.25, 0], ["Hg", "4a", 0, 0, 0.2376], ["Si", "4a", 0, 0, 0.7272], ["Se", "8c", 0, 0.2195, 0.8681], ["S", "8d", 0.2167, 0, 0.6043]], "relaxed_in": "r²SCAN", "starting_structure": "a calculated one from the Open Quantum Materials Database"}, "values": {"trapping_energy_eV": 0.0}, "ground_state": {"method": "r²SCAN", "program": "our DFT code", "energy_above_hull_meV_per_atom": 23, "magnetic_order": "none"}, "notes_on_the_results": {"notes": ["The supercell has 48 atoms, and its images lie 10.3 Å apart. In that cell, at one mean-value k-point, away from Γ, VASP relaxed six starting distortions with PBEsol, in which none bound the hole, and then the likeliest of them with r²SCAN. In r²SCAN, at that k-point, the undistorted cell's highest filled orbital is 65% on Cu and 29% on Se, counting only what lies within spheres about the atoms.", "No self-trapped hole was found. From the likeliest starting structure it spread too far to count as localised in both functionals, even when the forces that it exerts on the atoms were artificially increased. So the trapping energy is given as 0. A large polaron, wider than the cell, isn't ruled out."]}, "run_times": {"this_property": ["Our DFT code, r²SCAN single point (8 atoms, 4×4×4 k-mesh): 5 s on 4 vCPUs (AMD EPYC).", "Our DFT code, r²SCAN DFPT permittivity and Born charges with their ground state (8 atoms, 4×4×4 k-mesh): 7.1 min on 4 vCPUs (AMD EPYC).", "Our DFT code, r²SCAN DFPT Γ-point phonons with their ground state (8 atoms, 4×4×4 k-mesh): 27 s on 16 vCPUs (AMD EPYC)."]}}